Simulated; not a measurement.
{"formula": "SrLaO", "space_group": "C2/m", "property": "a calculation that gave no result", "of": {"calculation": "the Raman spectrum"}, "method": {"name": "the Raman spectrum, for the crystal as relaxed in r²SCAN+rVV10", "program": "dft"}, "notes": ["The remaining notes are on the crystal's structure and ground state.", "Without a U, r²SCAN+rVV10 can turn an insulating oxide or halide with moments into a metal.", "r²SCAN+rVV10 can give a metal moments that are too large, or that the real one lacks, and can choose the wrong order."], "caution": "The crystal's structure or ground state is in some doubt; see the notes after the results.", "structure": {"cell": {"a": 26.379, "b": 4.157, "c": 8.178, "beta": 92.16}, "sites": [["Sr", "4i", 0.0631, 0, 0.35], ["Sr", "4i", 0.4285, 0, 0.1452], ["La", "4i", 0.2051, 0, 0.1171], ["La", "4i", 0.206, 0, 0.622], ["O", "4i", 0.2515, 0, 0.8754], ["O", "4i", 0.2497, 0, 0.3747]], "relaxed_in": "r²SCAN+rVV10", "starting_structure": "a calculated one from the Alexandria database"}, "ground_state": {"method": "r²SCAN+rVV10", "program": "dft", "energy_above_hull_meV_per_atom": 55, "magnetic_order": "ferrimagnetic", "kind_of_order_is_decided_in_this_method": false}, "notes_on_the_results": {"notes": ["The electrons, or their response, did not reach self-consistency.", "The remaining notes are on the crystal's structure and ground state.", "The magnetic order is undecided, since a rougher run with opposed spins, which are slight within the atomic spheres, ended near or below parallel spins and wasn't followed up."]}, "run_times": {"this_calculation": ["r²SCAN+rVV10 finite-difference Γ-point phonons with their ground state, with its SCF unconverged, 2 runs (12 atoms, 225 k-points, spin-polarised): 18 to 25 min each on 16 vCPUs (Intel Xeon)."]}}